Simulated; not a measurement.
{"formula": "Zr3Cu4Si6", "space_group": "I4/mmm", "property": "Bader charges", "method": {"name": "r²SCAN, with Bader's analysis of the density", "program": "our DFT code", "known_error": "In our tests on over 100 crystals, our DFT code's and VASP's mean charges of an element differed by 0.01 e in the median, and by about 0.3 e at most, in perchlorates, where our DFT code's match a calculation with all the electrons."}, "notes": ["Sites are numbered by element in the order of the structure's list, and are given only where an element's atoms differ by 0.05 e or more.", "A Bader charge is not an oxidation state: in a salt it's usually smaller, and in an alloy it also counts how the atoms share the space.", "Our own script averages the atoms' charges, and gives any maximum of the density on a bond between two like atoms of a non-metal or metalloid to those atoms.", "Electrons between the atoms, as in an electride, count as an atom's unless the density has a maximum there."], "structure": {"cell": {"a": 3.713, "c": 28.19}, "sites": [["Zr", "2a", 0, 0, 0], ["Zr", "4e", 0, 0, 0.3256], ["Cu", "8g", 0, 0.5, 0.0899], ["Si", "4d", 0, 0.5, 0.25], ["Si", "4e", 0, 0, 0.1446], ["Si", "4e", 0, 0, 0.4591]], "relaxed_in": "r²SCAN", "starting_structure": "a measured one from the Crystallography Open Database"}, "values": {"mean_charges_e": {"Zr": 1.51, "Cu": -0.29, "Si": -0.56}, "charges_of_unlike_sites_e": {"Zr1": 1.57, "Zr2": 1.48, "Si1": -0.57, "Si2": -0.65, "Si3": -0.46}, "mean_basin_volumes_Å3": {"Zr": 13.9, "Cu": 12.6, "Si": 17.1}}, "ground_state": {"method": "r²SCAN", "program": "our DFT code", "energy_above_hull_meV_per_atom": 0, "magnetic_order": "none"}, "run_times": {"this_property": ["Our DFT code, r²SCAN single point with Bader charges (13 atoms, 484 k-points): 20 s on 4 vCPUs (AMD EPYC)."]}}